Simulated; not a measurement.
{"formula": "Mg2In8Ga", "space_group": "P4/mmm", "property": "Bader charges", "method": {"name": "r²SCAN, with Bader's analysis of the density", "program": "our DFT code", "known_error": "In our tests on over 100 crystals, our DFT code's and VASP's mean charges of an element differed by 0.01 e in the median, and by about 0.3 e at most, in perchlorates, where our DFT code's match a calculation with all the electrons."}, "notes": ["Sites are numbered by element in the order of the structure's list, and are given only where an element's atoms differ by 0.05 e or more.", "A Bader charge is not an oxidation state: in a salt it's usually smaller, and in an alloy it also counts how the atoms share the space.", "Our own script averages the atoms' charges, and gives any maximum of the density on a bond between two like atoms of a non-metal or metalloid to those atoms.", "Electrons between the atoms, as in an electride, count as an atom's unless the density has a maximum there."], "values": {"mean_charges_e": {"Mg": 1.43, "In": -0.33, "Ga": -0.21}, "charges_of_unlike_sites_e": {"In1": -0.5, "In2": -0.55, "In3": -0.14}, "mean_basin_volumes_Å3": {"Mg": 8.5, "In": 29.0, "Ga": 22.0}}, "structure": {"cell": {"a": 4.561, "c": 13.016}, "sites": [["Mg", "2g", 0, 0, 0.3266], ["In", "2e", 0, 0.5, 0.5], ["In", "2h", 0.5, 0.5, 0.3184], ["In", "4i", 0, 0.5, 0.1432], ["Ga", "1a", 0, 0, 0]], "relaxed_in": "r²SCAN", "starting_structure": "a calculated one from the Alexandria database"}, "ground_state": {"method": "r²SCAN", "program": "our DFT code", "energy_above_hull_meV_per_atom": 48, "magnetic_order": "none"}, "run_times": {"this_property": ["Our DFT code, r²SCAN single point with Bader charges (11 atoms, 324 k-points): 30 s on 4 vCPUs (AMD EPYC)."]}}